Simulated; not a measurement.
{"formula": "MnPt3Al", "space_group": "C2/c", "property": "relaxed structure and formation energy", "method": {"name": "r²SCAN", "program": "our DFT code", "known_error": "On magnetic metals in our tests, it missed measured formation enthalpies by 0.08 eV per atom and volumes by 2% on average. Its competing phases and elements may have used any of our builds. Put on one zero, their energies agreed within 0.13 meV per atom in nine of ten, but about one magnetic run in fifty ended in another state."}, "notes": ["A learned potential took the relaxation's first steps, and DFT finished it. No distortion of lower symmetry was looked for, except any that an order of spins or orbitals brings, so the crystal may be unstable against one.", "The values with spin–orbit coupling rest on a further run, with no atom moved and the spins started along c. All the others leave it out. In our tests on six compounds, our DFT code and VASP differed by 0.01 eV per atom on average in the coupling's effect on the formation energy.", "The hull is built from a list of measured and predicted phases of these elements, in the same method. Most of those were relaxed by a learned potential and then loosely by DFT, which in a few left the potential's cell as it was.", "In our tests the cohesive energies of 22 transition metals missed by 0.4 eV per atom on average, and a compound carries its elements' errors in proportion.", "The states at the Fermi level are averaged over about 0.1 eV.", "A label such as Pt1 counts that element's sites, in the structure's order.", "The formation energy is relative to antiferromagnetic δ-Mn (lower in r²SCAN than its usual form), fcc Pt and fcc Al.", "Our list of phases has no other structure of this formula, so none was compared.", "r²SCAN can give a metal moments that are too large, or that the real one lacks, and can choose the wrong order."], "caution": "Some of these results are doubtful; see the notes after them.", "values": {"formation_energy_eV_per_atom": -0.776, "energy_above_hull_meV_per_atom": 71, "cohesive_energy_eV_per_atom": 5.55, "band_gap_eV": 0.0, "states_at_fermi_level_per_eV_per_atom": 0.33, "unenhanced_sommerfeld_coefficient_mJ_per_K2_per_mol_of_atoms": 0.77, "density_g_per_cm3": 15.03, "volume_Å3_per_atom": 14.74, "magnetic_order": "antiferromagnetic", "kind_of_order_is_decided_in_this_method": true, "net_moment_μB_per_formula_unit": 0.0, "formation_energy_with_spin_orbit_eV_per_atom": -0.744, "band_gap_with_spin_orbit_eV": 0.0, "states_at_fermi_level_with_spin_orbit_per_eV_per_atom": 0.34, "dimensions_of_bonding": 3, "is_polar": false, "nearest_neighbours_Å": {"Pt–Al": 2.59, "Mn–Pt": 2.6}, "neighbours": {"Mn": "9 Pt (8 at 2.60 to 2.71 and 1 at 3.11 Å) and 3 Al (2 at 2.83 and 1 at 3.06 Å)", "Pt1": "3 Al (2 at 2.59 and 1 at 3.09 Å), 2 Mn at 2.60 Å and 7 Pt (3 at 2.83, 2 at 2.88 and 2 at 2.89 Å)", "Pt2": "4 Mn at 2.71 Å, 4 Al at 2.73 Å and 4 Pt (3 at 2.83 and 1 at 2.84 Å) [cuboctahedron]", "Pt3": "2 Al at 2.59 Å, 3 Mn (2 at 2.61 and 1 at 3.11 Å) and 7 Pt at 2.83 to 2.88 Å", "Al": "9 Pt (4 at 2.59, 4 at 2.73 and 1 at 3.09 Å) and 3 Mn (2 at 2.83 and 1 at 3.06 Å)"}, "lowest_mixture_of_other_formulas": [{"formula": "Pt2Al", "space_group": "Pmma", "share_of_atoms": 0.6, "formation_energy_eV_per_atom": -0.906, "structure_is_from": "the Materials Project"}, {"formula": "MnPt", "space_group": "P4/mmm", "share_of_atoms": 0.4, "formation_energy_eV_per_atom": -0.76, "structure_is_from": "the Materials Project"}], "energy_above_that_mixture_meV_per_atom": 71}, "structure": {"cell": {"a": 4.491, "b": 14.935, "c": 4.495, "beta": 102.05}, "sites": [["Mn", "4e", 0, 0.1487, 0.25], ["Pt", "4e", 0, 0.5607, 0.25], ["Pt", "4e", 0, 0.7501, 0.25], ["Pt", "4e", 0, 0.9402, 0.25], ["Al", "4e", 0, 0.3538, 0.25]], "relaxed_in": "r²SCAN", "before_relaxation": {"source": "a calculated one from the Alexandria database", "space_group": "C2/c", "cell": {"a": 4.476, "b": 15.204, "c": 4.477, "beta": 101.13}, "sites": [["Mn", "4e", 0, 0.1491, 0.25], ["Pt", "4e", 0, 0.5608, 0.25], ["Pt", "4e", 0, 0.75, 0.25], ["Pt", "4e", 0, 0.9408, 0.25], ["Al", "4e", 0, 0.3518, 0.25]]}}, "notes_on_the_results": {"notes": ["A non-collinear magnetic order, of which none was calculated, is likely to be lower.", "In its magnetic order, a distortion strains the crystal by up to 0.3%, which is averaged out in the structure that is given."]}, "run_times": {"relaxation_and_ground_state": ["The learned potential PET-OMat, first guess at the structure, which DFT may not use (10 atoms): 8 s on 4 vCPUs (Intel Xeon).", "Our DFT code, r²SCAN single point (10 atoms, 60 k-points, spin-polarised): 9 s on 4 vCPUs (AMD EPYC).", "Our DFT code, r²SCAN single point, 14 runs (spin-polarised): from 11 s (10 atoms, 360 k-points, light settings) to 63 s (20 atoms, 315 k-points) on 16 vCPUs (AMD EPYC), summing to 6.4 min.", "Our DFT code, r²SCAN relaxation, 4 runs (spin-polarised): from 23 s (10 atoms, 280 k-points, 6 steps) to 79 s (20 atoms, 315 k-points, 5 steps) on 16 vCPUs (AMD EPYC), summing to 3.0 min.", "Our DFT code, r²SCAN single point with band energies (20 atoms, 315 k-points, bands at 427 k-points, spin-polarised): 2.0 min on 16 vCPUs (AMD EPYC).", "Our DFT code, r²SCAN single point with density of states (20 atoms, 75 k-points, 600-point k-mesh for the density of states, spin-polarised): 40 s on 16 vCPUs (AMD EPYC).", "Our DFT code, r²SCAN+SOC single point with density of states (20 atoms, 75 k-points, 600-point k-mesh for the density of states): 4.1 min on 16 vCPUs (AMD EPYC).", "Together these used 4.3 vCPU-hours."]}}